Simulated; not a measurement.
{"material": "amorphous Ba₀.₇Ta₀.₃O₁.₄₅ on Si₃Ge", "family": "amorphous insulators on silicon, germanium and other cubic channels", "design": {"channel": "Si3Ge", "host": "Ba", "guest": "Ta", "share": 0.3, "nitrogen": 0}, "what": "one periodic stack of amorphous Ba₀.₇Ta₀.₃O₁.₄₅ and Si₃Ge(001), with two interfaces", "formula": "Ba28Ta12Ge24O74Si64", "method": "A stack is periodic, with two abrupt interfaces on Si₃Ge(001), and has no native oxide, interlayer, hydrogen or fixed charge. The insulator has just enough extra anions to take the electrons of the faces' cut bonds. The channel is an unstrained, ordered cell of eight atoms, and not a random alloy. The insulator was melted and quenched between the faces by the learned potential PET-MAD, with every mass set to 25 u, under restraints that keep the channel whole, its back bonds free of anions, the anions apart and the film unpolarised. Then r²SCAN relaxed it for up to about eight steps at one k-point, with the channel's inner planes held, and lined up the two sides by the potentials at their atoms. The insulator's edges are medians over 6 cells of the glass alone, which PET-MAD quenched and r²SCAN relaxed. They are from PBE0 with 1/ε∞ of exact exchange, in one snapshot of PET-MAD's zero-point and 300 K vibrations. The channel's edges are HSE06's at r²SCAN's lattice, with the valence edge raised as spin–orbit coupling raises r²SCAN's. The code is our DFT code, but for the channel's lattice and spin–orbit shift and the glass's ε∞, which are VASP's.", "check_against_measurements": {"summary": "This method failed its check, against internal photoemission from one group on 12 channels and photoemission from seven groups on silicon. Between channels, a change in the insulator's conduction edge over the channel's valence edge was 0.68 eV off (root mean square), where 0.5 was allowed and predicting no change gives 0.70. A change of insulator was 0.69 eV off for electrons, against 0.64, and 0.87 for holes, against 0.92. Without silica, both were about twice as far off as predicting no change. Against internal photoemission, the conduction edges of insulators other than silica lay 0.5 eV too low on silicon, on average, and 0.5 eV too high on germanium. Barriers for holes were 0.7 eV too high on average, and Al₂O₃'s and HfO₂'s on silicon 0.9 to 2.3 eV too high. Nine of the alloy channels weren't compared, SiGe among them. The channel's gap, which the barrier for electrons subtracts, is unchecked, as are the density, the permittivity and the bonds.", "properties": {}}, "caveats": ["The potential feels no long-range field, and it sets where the ions near the interface end up, and so the interface's dipole. Melting eight pairs again in r²SCAN moved their mean barriers by up to 0.7 eV, and the standard errors leave that out.", "A stack has a gap if r²SCAN gives it over 0.3 eV at its one k-point. The others are averaged in, and the mean is unsound if they are the majority.", "By our own rule, a cell is partly crystallised if its cations' strongest Bragg peak is over half a perfect crystal's. Glassy ones have 0.15 to 0.4 of it, and some lie between.", "The hybrid's gaps of these glasses can miss those of real films by about 2 eV either way. Silica's is 9.9 eV against a measured 8.9 (Afanas'ev and Stesmans, 2000)."], "this_stack": {"electron_barrier_ev": 1.358, "hole_barrier_ev": 2.837, "r2scan_gap_at_one_k_point_ev": 1.024}, "mean_of_all_stacks": {"electron_barrier_ev": 1.766, "hole_barrier_ev": 2.428, "percent_with_a_gap": 80.0}, "partly_crystallised": false, "strongest_bragg_peak_of_the_cations": 0.319, "mean_atom_of_the_channel_faces": {"bonds_to_insulator_anions": 2.0, "bonds_to_insulator_cations": 0.0, "bonds_along_the_face": 0.0, "share_with_under_four_bonds": 0.0}, "largest_force_left_ev_angstrom": 0.098, "quench_ps": 13.8, "structure_from_learned_potential": {"lattice_angstrom": [[10.99, 0.0, 0.0], [0.0, 10.99, 0.0], [0.0, 0.0, 35.291]], "sites_fractional": [["Si", 0.017, 0.0206, 0.39], ["Si", 0.2266, 0.2262, 0.392], ["Si", 0.9807, 0.4784, 0.3911], ["Si", 0.2755, 0.7625, 0.3932], ["Si", 0.4731, 0.9771, 0.3944], ["Si", 0.78, 0.2666, 0.391], ["Si", 0.5163, 0.5279, 0.3894], ["Si", 0.7318, 0.7236, 0.39], ["Ge", 0.125, 0.3724, 0.3524], ["Si", 0.3745, 0.1229, 0.3537], ["Ge", 0.1245, 0.8676, 0.3543], ["Si", 0.3793, 0.6322, 0.3502], ["Ge", 0.6236, 0.3714, 0.3539], ["Si", 0.8803, 0.1279, 0.3501], ["Ge", 0.6215, 0.8743, 0.3542], ["Si", 0.8762, 0.6215, 0.3515], ["Si", 0.0015, 0.2511, 0.3109], ["Ge", 0.2489, 0.9982, 0.3127], ["Si", 0.999, 0.7485, 0.3128], ["Ge", 0.2517, 0.5015, 0.3126], ["Si", 0.498, 0.2476, 0.3134], ["Ge", 0.7496, 0.0001, 0.3129], ["Si", 0.5019, 0.7533, 0.3112], ["Ge", 0.749, 0.498, 0.3118], ["Si", 0.1236, 0.1264, 0.2725], ["Si", 0.3764, 0.3736, 0.2725], ["Si", 0.1236, 0.6264, 0.2725], ["Si", 0.3764, 0.8736, 0.2725], ["Si", 0.6236, 0.1264, 0.2725], ["Si", 0.8764, 0.3736, 0.2725], ["Si", 0.6236, 0.6264, 0.2725], ["Si", 0.8764, 0.8736, 0.2725], ["Si", 0.9986, 0.0014, 0.2344], ["Si", 0.2514, 0.2486, 0.2344], ["Si", 0.9986, 0.5014, 0.2344], ["Si", 0.2514, 0.7486, 0.2344], ["Si", 0.4986, 0.0014, 0.2344], ["Si", 0.7514, 0.2486, 0.2344], ["Si", 0.4986, 0.5014, 0.2344], ["Si", 0.7514, 0.7486, 0.2344], ["Ge", 0.1236, 0.3736, 0.1955], ["Si", 0.3764, 0.1264, 0.1955], ["Ge", 0.1236, 0.8736, 0.1955], ["Si", 0.3764, 0.6264, 0.1955], ["Ge", 0.6236, 0.3736, 0.1955], ["Si", 0.8764, 0.1264, 0.1955], ["Ge", 0.6236, 0.8736, 0.1955], ["Si", 0.8764, 0.6264, 0.1955], ["Si", 0.9986, 0.2486, 0.1557], ["Ge", 0.2514, 0.0014, 0.1557], ["Si", 0.9986, 0.7486, 0.1557], ["Ge", 0.2514, 0.5014, 0.1557], ["Si", 0.4986, 0.2486, 0.1557], ["Ge", 0.7514, 0.0014, 0.1557], ["Si", 0.4986, 0.7486, 0.1557], ["Ge", 0.7514, 0.5014, 0.1557], ["Si", 0.1236, 0.1264, 0.1168], ["Si", 0.3764, 0.3736, 0.1168], ["Si", 0.1236, 0.6264, 0.1168], ["Si", 0.3764, 0.8736, 0.1168], ["Si", 0.6236, 0.1264, 0.1168], ["Si", 0.8764, 0.3736, 0.1168], ["Si", 0.6236, 0.6264, 0.1168], ["Si", 0.8764, 0.8736, 0.1168], ["Si", 0.9998, 0.9995, 0.0785], ["Si", 0.254, 0.2493, 0.078], ["Si", 0.9967, 0.4998, 0.0779], ["Si", 0.2476, 0.7519, 0.079], ["Si", 0.5008, 0.9973, 0.0779], ["Si", 0.7535, 0.2487, 0.0796], ["Si", 0.499, 0.4956, 0.079], ["Si", 0.7499, 0.7486, 0.0776], ["Ge", 0.1193, 0.3684, 0.0394], ["Si", 0.3831, 0.1262, 0.0393], ["Ge", 0.119, 0.8707, 0.038], ["Si", 0.3703, 0.6221, 0.0431], ["Ge", 0.6197, 0.3599, 0.0407], ["Si", 0.8819, 0.1314, 0.041], ["Ge", 0.6173, 0.8641, 0.037], ["Si", 0.869, 0.6204, 0.0382], ["Si", 0.0203, 0.2277, 0.9985], ["Ge", 0.2426, 0.0139, 0.0005], ["Si", 0.0055, 0.7291, 0.0001], ["Ge", 0.231, 0.5147, 0.0012], ["Si", 0.5247, 0.222, 0.9974], ["Ge", 0.7436, 0.0144, 0.0039], ["Si", 0.504, 0.7132, 0.0014], ["Ge", 0.7248, 0.4989, 0.9994], ["O", 0.2707, 0.4787, 0.9548], ["Ta", 0.108, 0.9946, 0.6184], ["Ba", 0.8612, 0.8552, 0.5528], ["O", 0.3889, 0.691, 0.8766], ["Ba", 0.3499, 0.3279, 0.7597], ["O", 0.7656, 0.8823, 0.7526], ["O", 0.7205, 0.6495, 0.78], ["O", 0.033, 0.5256, 0.4308], ["O", 0.1445, 0.1992, 0.8633], ["O", 0.9563, 0.7752, 0.9593], ["O", 0.8785, 0.0656, 0.5165], ["O", 0.6526, 0.2273, 0.8546], ["O", 0.3526, 0.0748, 0.7125], ["O", 0.1845, 0.7501, 0.8158], ["O", 0.2788, 0.5443, 0.6621], ["O", 0.6183, 0.5564, 0.6981], ["Ta", 0.0245, 0.7399, 0.8501], ["O", 0.2325, 0.7068, 0.4328], ["Ba", 0.9933, 0.2089, 0.4715], ["O", 0.973, 0.2866, 0.96], ["Ta", 0.8228, 0.8483, 0.9221], ["O", 0.3659, 0.5733, 0.7917], ["O", 0.6289, 0.6197, 0.4027], ["Ba", 0.2614, 0.2351, 0.9281], ["Ba", 0.742, 0.9897, 0.46], ["O", 0.5751, 0.1681, 0.5145], ["O", 0.1185, 0.1263, 0.4021], ["Ba", 0.2856, 0.7658, 0.6442], ["Ba", 0.8873, 0.1782, 0.5761], ["O", 0.4316, 0.7461, 0.9637], ["O", 0.4908, 0.7004, 0.6107], ["Ba", 0.7653, 0.4498, 0.8121], ["O", 0.913, 0.8539, 0.8156], ["O", 0.1417, 0.0295, 0.7603], ["Ta", 0.1948, 0.3993, 0.6584], ["O", 0.1103, 0.628, 0.9879], ["Ba", 0.2147, 0.76, 0.9284], ["O", 0.0817, 0.8339, 0.606], ["Ba", 0.5084, 0.9159, 0.9192], ["O", 0.521, 0.4261, 0.5077], ["Ba", 0.0072, 0.7515, 0.4528], ["O", 0.9571, 0.7232, 0.7323], ["O", 0.4123, 0.1817, 0.8078], ["Ta", 0.3476, 0.7022, 0.825], ["Ba", 0.5069, 0.4743, 0.6368], ["O", 0.581, 0.9609, 0.5939], ["Ba", 0.1317, 0.5903, 0.7573], ["O", 0.5169, 0.0247, 0.4351], ["Ba", 0.5428, 0.7529, 0.7408], ["O", 0.9484, 0.0486, 0.6345], ["O", 0.1292, 0.1312, 0.9882], ["Ba", 0.475, 0.112, 0.6512], ["O", 0.0871, 0.3932, 0.6174], ["O", 0.9036, 0.6704, 0.5138], ["O", 0.8831, 0.7313, 0.8858], ["O", 0.8232, 0.987, 0.9612], ["Ba", 0.6827, 0.6252, 0.4846], ["O", 0.2819, 0.0026, 0.6236], ["O", 0.1017, 0.0909, 0.5742], ["O", 0.1003, 0.6211, 0.8791], ["Ta", 0.0339, 0.286, 0.835], ["Ba", 0.2325, 0.0046, 0.8281], ["O", 0.3702, 0.8733, 0.4028], ["Ba", 0.242, 0.2667, 0.5677], ["O", 0.455, 0.4841, 0.428], ["O", 0.2912, 0.8083, 0.7235], ["O", 0.7449, 0.4479, 0.9527], ["O", 0.5982, 0.6028, 0.992], ["Ba", 0.2454, 0.49, 0.4611], ["O", 0.5998, 0.3006, 0.6845], ["Ta", 0.6608, 0.4084, 0.7203], ["O", 0.8203, 0.3815, 0.7373], ["Ba", 0.7571, 0.0231, 0.8175], ["O", 0.1423, 0.3662, 0.7077], ["O", 0.5739, 0.8702, 0.6713], ["O", 0.0946, 0.8745, 0.8746], ["O", 0.2671, 0.2752, 0.4332], ["Ta", 0.4813, 0.2208, 0.8541], ["Ba", 0.9588, 0.5015, 0.5563], ["Ta", 0.6051, 0.8207, 0.6223], ["O", 0.7827, 0.7664, 0.4306], ["O", 0.4191, 0.0968, 0.8838], ["Ba", 0.8781, 0.8672, 0.6799], ["O", 0.6291, 0.1209, 0.9832], ["Ba", 0.9635, 0.515, 0.9265], ["O", 0.7406, 0.2115, 0.4313], ["Ta", 0.8566, 0.7504, 0.7745], ["O", 0.1199, 0.9545, 0.6788], ["O", 0.749, 0.3676, 0.552], ["Ta", 0.5902, 0.3157, 0.5402], ["Ta", 0.2288, 0.9659, 0.72], ["O", 0.7554, 0.9666, 0.8898], ["O", 0.9629, 0.9804, 0.4304], ["O", 0.5749, 0.3902, 0.7647], ["Ba", 0.4921, 0.5168, 0.9252], ["O", 0.9586, 0.6287, 0.8072], ["O", 0.4737, 0.2872, 0.9607], ["Ba", 0.7784, 0.2109, 0.922], ["O", 0.3179, 0.2971, 0.6443], ["O", 0.767, 0.7739, 0.6192], ["Ba", 0.4863, 0.9479, 0.5272], ["O", 0.652, 0.8275, 0.513], ["O", 0.4364, 0.8311, 0.8075], ["Ba", 0.5085, 0.2596, 0.4448], ["O", 0.9298, 0.374, 0.8668], ["O", 0.4951, 0.305, 0.5834], ["O", 0.1088, 0.3631, 0.794], ["O", 0.8813, 0.3714, 0.4027], ["O", 0.9283, 0.1843, 0.809], ["O", 0.4177, 0.3594, 0.8751], ["Ba", 0.9906, 0.2204, 0.7375], ["O", 0.6886, 0.7731, 0.9376], ["O", 0.0889, 0.355, 0.522], ["O", 0.2979, 0.9851, 0.9551]]}, "structure_after_r2scan": {"lattice_angstrom": [[10.99, 0.0, 0.0], [0.0, 10.99, 0.0], [0.0, 0.0, 35.291]], "sites_fractional": [["Si", 0.0209, 0.0216, 0.3888], ["Si", 0.2301, 0.2265, 0.3899], ["Si", 0.9834, 0.477, 0.3894], ["Si", 0.2784, 0.7627, 0.3914], ["Si", 0.4757, 0.9769, 0.393], ["Si", 0.7817, 0.2665, 0.3893], ["Si", 0.5199, 0.5263, 0.3879], ["Si", 0.7338, 0.7231, 0.3877], ["Ge", 0.1271, 0.3719, 0.3511], ["Si", 0.3777, 0.1228, 0.3528], ["Ge", 0.1254, 0.867, 0.3537], ["Si", 0.3815, 0.6309, 0.3497], ["Ge", 0.6251, 0.37, 0.3529], ["Si", 0.8821, 0.1269, 0.3496], ["Ge", 0.6232, 0.8742, 0.3532], ["Si", 0.8794, 0.6216, 0.3506], ["Si", 0.0019, 0.251, 0.3103], ["Ge", 0.2501, 0.9987, 0.3123], ["Si", 0.9998, 0.749, 0.3119], ["Ge", 0.253, 0.5025, 0.3118], ["Si", 0.4987, 0.2476, 0.3125], ["Ge", 0.7507, 0.001, 0.3122], ["Si", 0.5021, 0.753, 0.3106], ["Ge", 0.7501, 0.4984, 0.3113], ["Si", 0.1236, 0.1264, 0.2725], ["Si", 0.3764, 0.3736, 0.2725], ["Si", 0.1236, 0.6264, 0.2725], ["Si", 0.3764, 0.8736, 0.2725], ["Si", 0.6236, 0.1264, 0.2725], ["Si", 0.8764, 0.3736, 0.2725], ["Si", 0.6236, 0.6264, 0.2725], ["Si", 0.8764, 0.8736, 0.2725], ["Si", 0.9986, 0.0014, 0.2344], ["Si", 0.2514, 0.2486, 0.2344], ["Si", 0.9986, 0.5014, 0.2344], ["Si", 0.2514, 0.7486, 0.2344], ["Si", 0.4986, 0.0014, 0.2344], ["Si", 0.7514, 0.2486, 0.2344], ["Si", 0.4986, 0.5014, 0.2344], ["Si", 0.7514, 0.7486, 0.2344], ["Ge", 0.1236, 0.3736, 0.1955], ["Si", 0.3764, 0.1264, 0.1955], ["Ge", 0.1236, 0.8736, 0.1955], ["Si", 0.3764, 0.6264, 0.1955], ["Ge", 0.6236, 0.3736, 0.1955], ["Si", 0.8764, 0.1264, 0.1955], ["Ge", 0.6236, 0.8736, 0.1955], ["Si", 0.8764, 0.6264, 0.1955], ["Si", 0.9986, 0.2486, 0.1557], ["Ge", 0.2514, 0.0014, 0.1557], ["Si", 0.9986, 0.7486, 0.1557], ["Ge", 0.2514, 0.5014, 0.1557], ["Si", 0.4986, 0.2486, 0.1557], ["Ge", 0.7514, 0.0014, 0.1557], ["Si", 0.4986, 0.7486, 0.1557], ["Ge", 0.7514, 0.5014, 0.1557], ["Si", 0.1236, 0.1264, 0.1168], ["Si", 0.3764, 0.3736, 0.1168], ["Si", 0.1236, 0.6264, 0.1168], ["Si", 0.3764, 0.8736, 0.1168], ["Si", 0.6236, 0.1264, 0.1168], ["Si", 0.8764, 0.3736, 0.1168], ["Si", 0.6236, 0.6264, 0.1168], ["Si", 0.8764, 0.8736, 0.1168], ["Si", 0.9992, 0.0009, 0.0782], ["Si", 0.2527, 0.2508, 0.0782], ["Si", 0.9963, 0.5013, 0.0779], ["Si", 0.2469, 0.7525, 0.0786], ["Si", 0.4988, 0.9989, 0.0781], ["Si", 0.7515, 0.2512, 0.0793], ["Si", 0.4973, 0.4978, 0.0788], ["Si", 0.7497, 0.7485, 0.0776], ["Ge", 0.1207, 0.3725, 0.0393], ["Si", 0.38, 0.1278, 0.0395], ["Ge", 0.1174, 0.8717, 0.0373], ["Si", 0.37, 0.6241, 0.0421], ["Ge", 0.6185, 0.3653, 0.0399], ["Si", 0.8829, 0.1361, 0.0409], ["Ge", 0.6157, 0.8654, 0.0377], ["Si", 0.8695, 0.6219, 0.0377], ["Si", 0.0218, 0.2333, 0.9983], ["Ge", 0.2382, 0.0175, 0.0006], ["Si", 0.0053, 0.7301, 0.9992], ["Ge", 0.2308, 0.5179, 0.9999], ["Si", 0.5203, 0.2262, 0.9979], ["Ge", 0.7426, 0.0166, 0.0066], ["Si", 0.5048, 0.7156, 0.0007], ["Ge", 0.7254, 0.503, 0.9983], ["O", 0.2706, 0.4806, 0.9534], ["Ta", 0.0862, 0.0485, 0.6242], ["Ba", 0.8715, 0.8554, 0.5498], ["O", 0.3805, 0.6728, 0.8729], ["Ba", 0.3512, 0.3347, 0.763], ["O", 0.7645, 0.8978, 0.7522], ["O", 0.718, 0.6635, 0.7775], ["O", 0.0368, 0.5223, 0.4292], ["O", 0.1415, 0.1999, 0.8578], ["O", 0.9524, 0.7765, 0.9585], ["O", 0.8721, 0.0668, 0.515], ["O", 0.6581, 0.2308, 0.859], ["O", 0.3598, 0.1478, 0.7093], ["O", 0.1818, 0.7528, 0.8131], ["O", 0.2759, 0.5983, 0.6586], ["O", 0.617, 0.5968, 0.6957], ["Ta", 0.0248, 0.7457, 0.8494], ["O", 0.2354, 0.7064, 0.4311], ["Ba", 0.9983, 0.2085, 0.4718], ["O", 0.9792, 0.2929, 0.9589], ["Ta", 0.8232, 0.852, 0.921], ["O", 0.3555, 0.5739, 0.7865], ["O", 0.632, 0.6193, 0.4006], ["Ba", 0.2543, 0.2403, 0.9264], ["Ba", 0.7481, 0.9883, 0.4561], ["O", 0.5569, 0.1907, 0.5145], ["O", 0.1222, 0.127, 0.4004], ["Ba", 0.283, 0.8233, 0.6453], ["Ba", 0.8262, 0.1611, 0.5768], ["O", 0.4347, 0.7547, 0.9629], ["O", 0.4839, 0.7642, 0.6074], ["Ba", 0.7678, 0.4621, 0.8093], ["O", 0.919, 0.8649, 0.8138], ["O", 0.1749, 0.0863, 0.764], ["Ta", 0.2009, 0.4479, 0.655], ["O", 0.1097, 0.6301, 0.9854], ["Ba", 0.2229, 0.7624, 0.9271], ["O", 0.0676, 0.8849, 0.6139], ["Ba", 0.5182, 0.9566, 0.9349], ["O", 0.5157, 0.4563, 0.5094], ["Ba", 0.0109, 0.748, 0.4485], ["O", 0.9544, 0.7404, 0.7308], ["O", 0.4377, 0.1807, 0.8074], ["Ta", 0.3428, 0.6972, 0.8222], ["Ba", 0.5096, 0.5258, 0.6333], ["O", 0.6064, 0.0115, 0.59], ["Ba", 0.1208, 0.5923, 0.7559], ["O", 0.5206, 0.0236, 0.434], ["Ba", 0.5456, 0.7859, 0.7405], ["O", 0.9289, 0.0937, 0.6441], ["O", 0.1273, 0.1346, 0.9871], ["Ba", 0.4847, 0.1674, 0.6482], ["O", 0.1011, 0.4342, 0.6127], ["O", 0.9106, 0.6729, 0.5115], ["O", 0.8835, 0.7352, 0.8839], ["O", 0.8078, 0.9833, 0.962], ["Ba", 0.6844, 0.6312, 0.4826], ["O", 0.2621, 0.0701, 0.623], ["O", 0.0604, 0.134, 0.5789], ["O", 0.1003, 0.624, 0.8769], ["Ta", 0.0337, 0.2924, 0.83], ["Ba", 0.2476, 0.0039, 0.8298], ["O", 0.371, 0.8751, 0.4012], ["Ba", 0.241, 0.2756, 0.5699], ["O", 0.4617, 0.4825, 0.4271], ["O", 0.3156, 0.8768, 0.7185], ["O", 0.7473, 0.4508, 0.9517], ["O", 0.6009, 0.6086, 0.9893], ["Ba", 0.2504, 0.4876, 0.4606], ["O", 0.6198, 0.347, 0.676], ["Ta", 0.6675, 0.4467, 0.7159], ["O", 0.8275, 0.4199, 0.7326], ["Ba", 0.7637, 0.0372, 0.8186], ["O", 0.1409, 0.4027, 0.7025], ["O", 0.5879, 0.9242, 0.6686], ["O", 0.0995, 0.8772, 0.8736], ["O", 0.2726, 0.2756, 0.4309], ["Ta", 0.488, 0.2198, 0.8557], ["Ba", 0.9678, 0.4913, 0.5497], ["Ta", 0.6107, 0.8708, 0.6198], ["O", 0.7849, 0.7673, 0.4283], ["O", 0.4204, 0.0932, 0.8837], ["Ba", 0.87, 0.8911, 0.6813], ["O", 0.6269, 0.1243, 0.9853], ["Ba", 0.9645, 0.518, 0.9252], ["O", 0.7422, 0.2121, 0.4299], ["Ta", 0.8561, 0.7633, 0.7736], ["O", 0.1188, 0.0252, 0.6843], ["O", 0.7525, 0.3734, 0.5447], ["Ta", 0.5863, 0.3388, 0.5387], ["Ta", 0.246, 0.031, 0.72], ["O", 0.7848, 0.9819, 0.8888], ["O", 0.9696, 0.9817, 0.4298], ["O", 0.5791, 0.4075, 0.7582], ["Ba", 0.4903, 0.5214, 0.9239], ["O", 0.9521, 0.6372, 0.8054], ["O", 0.4706, 0.2803, 0.959], ["Ba", 0.7841, 0.2115, 0.9248], ["O", 0.3315, 0.3541, 0.6418], ["O", 0.7642, 0.8037, 0.6173], ["Ba", 0.4977, 0.9621, 0.5239], ["O", 0.6602, 0.8351, 0.5125], ["O", 0.4331, 0.8275, 0.8061], ["Ba", 0.5104, 0.2594, 0.4424], ["O", 0.935, 0.3819, 0.8625], ["O", 0.5108, 0.3328, 0.5855], ["O", 0.1089, 0.3761, 0.7904], ["O", 0.8813, 0.3727, 0.4006], ["O", 0.9205, 0.2043, 0.8016], ["O", 0.4156, 0.3586, 0.8734], ["Ba", 0.9881, 0.2458, 0.7298], ["O", 0.68, 0.7821, 0.9294], ["O", 0.1179, 0.3645, 0.5159], ["O", 0.2914, 0.9887, 0.9548]]}, "definitions": "The barrier for holes is the channel's valence edge less the insulator's, and that for electrons is the insulator's conduction edge less the channel's. By our own rule, the glass's valence edge passes over one filled level for every 20 anions, which in oxides usually puts it 0.2 to 0.7 eV under the highest, and with nitrogen can put it further. Its conduction edge passes over up to as many empty levels that are spread over fewer than ten atoms.", "run_times": ["r²SCAN and HSE06 on the channel's crystal in our DFT code (8 atoms): 120 s on 16 vCPUs (Intel Xeon).", "melt, quench and vibrations of the glass with PET-MAD, 6 runs (98 atoms): 1,213 to 2,174 s each on 4 vCPUs (AMD EPYC, Intel Xeon).", "r²SCAN relaxation of the glass in our DFT code, 6 runs (98 atoms): 298 to 1,382 s each on 16 vCPUs (Intel Xeon).", "levels of the glass in our DFT code, once with HSE06 and twice with dielectric-dependent PBE0, 6 runs (98 atoms): 363 to 659 s each on 16 vCPUs (AMD EPYC, Intel Xeon).", "melt and quench of the insulator on the channel with PET-MAD, 10 runs (202 atoms): 482 to 1,589 s each on 16 vCPUs (AMD EPYC, Intel Xeon).", "r²SCAN relaxation of the stack in our DFT code, 10 runs (202 atoms): 162 to 813 s each on 16 vCPUs (AMD EPYC, Intel Xeon)."]}